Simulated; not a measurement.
{"material": "perovskite SrTiO₃, as a (111) film clamped to the lattice of LaNiO₃", "wanted": "its permittivity, soft modes and gap, as a capacitor's dielectric", "series": ["perovskite SrTiO₃, as a (hkl) film clamped to the lattice of LaNiO₃: the film's plane changes", "perovskite SrTiO₃, as a (111) film clamped to the lattice of an electrode: the electrode changes"], "method": "Plane-wave PAW DFT in VASP 6.6.1 (a patched build, r10), at 0 K and without spin, in a neutral periodic cell, Sr₄Ti₄O₁₂. It has a cutoff of 600 eV, mostly the GW potentials, a correction for Pulay stress, and 16 k-points, moved a quarter of a step off Γ. The learned potential PET-MAD searched for distortions from 33 shaken starts, and PBEsol relaxed its lowest 2 minima and went on from the lowest. Each functional relaxed the atoms and the lattice itself, and went on downhill wherever a vibration at Γ was unstable, alone or with a strain, whose stiffness was taken from the learned potential. So only distortions with this cell's period were tried. The film is a bulk cell with no surfaces, which can stretch and shear out of its plane. Its strain is counted from the stress-free cell's lattice in the same functional, made cubic at its own volume, and is positive in tension. The electrode gives only its lattice, which is relaxed in that functional without spin. The misfit is between the two crystals' lattices, each averaged to its ideal phase's symmetry. Force constants are by central differences: along all 57 directions in PBEsol, and along the soft and polar ones (12 in r²SCAN+rVV10 and 13 in the LDA) in the others, with PBEsol's between the rest. Optical permittivities and Born charges are by perturbation theory, which VASP doesn't have for meta-GGAs. So each permittivity that is labelled r²SCAN+rVV10 has that functional's structure and forces, but PBEsol's optical part and Born charges on that structure. For fields of 1 MV/cm, the atoms are relaxed at fixed strain under the field's forces on their zero-field Born charges, with the symmetry that the field leaves. Gaps are on a finer mesh through Γ. A hybrid's is for the r²SCAN+rVV10 structure, as PBEsol's gap there plus the hybrid's change from it on a coarse mesh. The dielectric-dependent hybrid is PBE0 with its share of exact exchange set to 1 over PBEsol's mean optical permittivity there.", "definitions": "Permittivities are relative and at fixed strain, for one domain with classical ions at 0 K, and have no part from moving walls, hopping defects or carriers. a, b and c are the conventional axes of the ideal perovskite structure, as this cell deforms them. Where it shears them, values along a, b and c are along the three perpendicular directions that lie nearest to them. A mean is a third of the trace. A numerical range is for every force constant being 0.1 eV/Å² stiffer or softer, and a permittivity is given as over a value where a direction that carries a dipole is too flat to resolve. The permittivity between two fields is the change in electric displacement over the change in field, each applied to the relaxed cell. An axis's soft mode is the lowest transverse vibration that gives at least a tenth of the ions' permittivity along it, or else the one that gives most. Where several give about a tenth, a slight change in the forces can change which that is. Even with no strain, a film's plane can split equal vibrations, and so their share. A negative frequency is an imaginary one. A polar distortion is one that allows a polarisation which the ions on their ideal sites wouldn't, and may be only a dopant's off-centring. Shifts are from the nearest ideal sites, less the anions' mean shift. Their polarisation has no part from the electrons, and includes that of the atoms that move around a dopant or vacancy, which isn't ferroelectricity. Space groups hold within 0.012 Å, and coordinations are Hoppe's effective ones. A cell's framework is the bonds of the cations on Ti's sites, up to 1.3 times each one's mean length. The cell counts as its phase while it keeps most of the ideal framework's bonds, gains few others, and keeps roughly its shape, so it may be tilted, distorted, or rebuilt around a dopant.", "known_errors": ["Against measurements, where the first method is judged by marks that were set beforehand. In these checks alone, a cell with any polar distortion counts as having a 1/ε of 0, since none of the measured crystals is ferroelectric.", "1/ε of titanates and KTaO₃ at room temperature, in r²SCAN+rVV10, PBEsol and the LDA: 5 values are off by a mean 46%, 61% and 32%, or with signs −43%, −61% and −12% (mark 20%). That misses. Scored again afterwards, with each polar cell's own permittivity: 5 values are off by a mean 36%, 42% and 32%, or with signs −33%, −41% and −12%.", "1/ε of rutile, titanates and BaZrO₃ under 50 K, in r²SCAN+rVV10, PBEsol and the LDA: 6 values are off by a mean 32%, 49% and 31%, or with signs −27%, −49% and −2.7% (mark 20%). That misses.", "1/ε between undoped oxides or their axes, in r²SCAN+rVV10, PBEsol and the LDA: 20 changes are off by 23%, 24% and 26% of their mean size (mark 50%); the sign is right in 20, 20 and 20 of 20 (mark 80%). That passes. Scored again afterwards, with each polar cell's own permittivity: 20 changes are off by 24%, 26% and 26% of their mean size; the sign is right in 20, 19 and 20 of 20.", "Whether a crystal, alloy or strained film is ferroelectric when cold, in r²SCAN+rVV10, PBEsol and the LDA: it's right in 17, 15 and 17 of 19 (mark 80%). That passes.", "Anatase's soft mode under strain, with no measurement on strained rutile, in r²SCAN+rVV10, PBEsol and the LDA: 3 changes are off by 113%, 121% and 62% of their mean size (mark 50%); the sign is right in 3, 3 and 3 of 3 (mark 100%). That misses.", "SrTiO₃'s permittivity between ±1 MV/cm at room temperature, from a fit that is probably extrapolated, and which of two directions in rutile a field lowers more, in r²SCAN+rVV10, PBEsol and the LDA: 1 value is off by 39%, 54% and 17%, or with signs 39%, 54% and 17% (mark 30%); the sign is right in 1, 1 and 1 of 1 (mark 100%). That misses.", "Undoped oxides' soft modes at room temperature, in r²SCAN+rVV10, PBEsol and the LDA: 11 values are off by a mean 17%, 27% and 15%, or with signs −14%, −27% and −9% (mark 15%). That misses.", "Lattice constants from rutile to RuO₂, IrO₂ and SnO₂, in r²SCAN+rVV10, PBEsol and the LDA: 6 changes are off by 10%, 17% and 16% of their mean size (mark 20%); the sign is right in 6, 6 and 6 of 6 (mark 100%). That passes.", "Undoped oxides' lattice constants at room temperature, in r²SCAN+rVV10, PBEsol and the LDA: 12 values are off by a mean 0.2%, 0.3% and 1.2%, or with signs −0.2%, −0.3% and −1.2% (mark 0.5%). That passes.", "Undoped oxides' optical permittivity, which for the first method is PBEsol's on its structure, in r²SCAN+rVV10, PBEsol and the LDA: 7 values are off by a mean 15%, 16% and 15%, or with signs 15%, 16% and 15% (mark 10%). That misses.", "Undoped oxides' gaps, mostly optical ones, in HSE06, the dielectric-dependent hybrid, r²SCAN+rVV10, PBEsol and the LDA: 18 values are off by a mean 8%, 6%, 29%, 42% and 40%, or with signs −2.6%, 3.0%, −29%, −42% and −40% (mark 10%); 11 changes are off by 38%, 20%, 38%, 48% and 43% of their mean size (mark 50%); the sign is right in 10, 11, 10, 9 and 10 of 11 (mark 80%). That passes.", "Undoped SrTiO₃ is slightly ferroelectric here in r²SCAN+rVV10 and PBEsol, but not in the LDA, so a change that undoes this can raise its permittivity. The real crystal isn't polar even when cold, because of its ions' quantum motion, which is left out here.", "A ferroelectric cell's permittivity is that of one frozen domain. So a dopant or strain that makes it more polar can lower it here, and yet raise it at room temperature, by bringing the Curie point nearer. No such permittivity has a check against measurements.", "A finer k-mesh moved a soft mode's force constant by up to 0.1 eV/Å² in rutile, anatase and SrTiO₃, which is about 3% of a permittivity of 100, and 30% of one of 1,000. Equivalent axes can differ by as much. Four cases were repeated whole on finer meshes, which moved their gaps by under 1%.", "In the first 63 repeats in Quantum ESPRESSO, with other potentials, PBEsol's 1/ε differed by a median 3%. Soft crystals differed more: KTaO₃'s permittivity was about 330 here and 2,500 there, and BaO's 109 and 75.", "The learned potential slightly favours polar forms. Of the first 135 cells that were searched again from another seed, two ended lower, by 1 and 4 meV per formula unit. "], "doubts": ["Some of these results are doubtful; see the notes after them."], "static_permittivity_normal_to_the_film": {"r²SCAN+rVV10": 388, "PBEsol": 600, "LDA": 203}, "static_permittivity_along_a_b_c": {"r²SCAN+rVV10": [249, 249, 245], "PBEsol": [373, 373, 372], "LDA": [171, 171, 164]}, "mean_static_permittivity": {"r²SCAN+rVV10": 248, "PBEsol": 373, "LDA": 169}, "principal_static_permittivities": {"r²SCAN+rVV10": [167, 188, 388], "PBEsol": [236, 283, 600], "LDA": [136, 166, 204]}, "optical_permittivity_along_a_b_c": {"PBEsol on the r²SCAN+rVV10 structure": [6.34, 6.34, 6.26], "PBEsol": [6.35, 6.35, 6.26], "LDA": [6.37, 6.37, 6.27]}, "normal to the film": {"static_permittivity's_numerical_range": {"r²SCAN+rVV10": [342, 447], "PBEsol": [496, 760], "LDA": [190, 218]}, "permittivity_between_fields_of_±1_MV_per_cm": {"r²SCAN+rVV10": 216, "PBEsol": 240, "LDA": 165}, "polarisation_gained_in_each_field_uC_per_cm2": {"r²SCAN+rVV10": [19.06, 19.06], "PBEsol": [21.2, 21.2], "LDA": [14.55, 14.55]}, "energy_stored_in_each_field_J_per_cm3": {"r²SCAN+rVV10": [7.39, 7.39], "PBEsol": [7.52, 7.52], "LDA": [6.51, 6.51]}}, "soft_mode_along_a_b_c_per_cm": {"r²SCAN+rVV10": [84, 84, 84], "PBEsol": [67, 67, 67], "LDA": [115, 115, 115]}, "its_share_of_the_ions'_permittivity": {"r²SCAN+rVV10": [0.5, 0.5, 0.58], "PBEsol": [0.5, 0.5, 0.62], "LDA": [0.31, 0.31, 0.58]}, "the_cell's_lowest_and_highest_optical_vibration_per_cm": {"PBEsol": [46, 851]}, "gap_eV": {"r²SCAN+rVV10": 2.36, "PBEsol": 1.98, "LDA": 1.99, "HSE06": 3.47, "dielectric-dependent hybrid": 3.37}, "dielectric-dependent_hybrid's_share_of_exact_exchange": 0.158, "space_group": {"r²SCAN+rVV10": "C2/m", "PBEsol": "C2/m", "LDA": "C2/m"}, "a_b_c_A": {"r²SCAN+rVV10": [3.861, 3.861, 3.848], "PBEsol": [3.855, 3.855, 3.839], "LDA": [3.822, 3.822, 3.802]}, "angles_deg": {"r²SCAN+rVV10": [88.6, 88.6, 88.4], "PBEsol": [88.5, 88.5, 88.2], "LDA": [88.4, 88.4, 88.1]}, "volume_per_formula_unit_A3": {"r²SCAN+rVV10": 57.3, "PBEsol": 56.99, "LDA": 55.46}, "mean_polar_shift_of_Ti_along_a_b_c_A": {"r²SCAN+rVV10": [0.0, 0.0, 0.0], "PBEsol": [0.0, 0.0, 0.0], "LDA": [0.0, 0.0, 0.0]}, "mean_angle_at_the_anions_that_join_octahedra_deg": {"r²SCAN+rVV10": 171.0, "PBEsol": 169.2, "LDA": 168.3}, "as_a_film": {"normal_along_a_b_c": [0.58, 0.58, 0.58], "electrode's_a_A": {"r²SCAN+rVV10": [3.806], "PBEsol": [3.796], "LDA": [3.759]}, "strain_of_a_that_sets_the_plane_percent": {"r²SCAN+rVV10": [-2.35], "PBEsol": [-2.5], "LDA": [-2.46]}, "mean_stress_in_the_plane_GPa": {"r²SCAN+rVV10": -9.5, "PBEsol": -9.2, "LDA": -9.8}, "energy_over_the_stress-free_cell_meV_per_formula_unit": {"r²SCAN+rVV10": 77.5, "PBEsol": 78.5, "LDA": 83.0}}, "what_explains_them_in_r²SCAN+rVV10": {"by_element": {"Sr": {"mean_bond_A": 2.699, "shortest_bond_A": 2.575, "coordination": 11.3, "largest_shift_A": 0.01, "mean_PBEsol_born_charge_along_a_b_c_e": [2.55, 2.55, 2.52]}, "Ti": {"mean_bond_A": 1.934, "shortest_bond_A": 1.929, "coordination": 6.0, "largest_shift_A": 0.0, "mean_PBEsol_born_charge_along_a_b_c_e": [7.29, 7.29, 7.24]}, "O": {"largest_shift_A": 0.19, "mean_PBEsol_born_charge_along_a_b_c_e": [-3.28, -3.28, -3.25]}}, "framework's_bonds": {"ideal": 24, "lost": 0, "new": 0}, "valence_edge": {"over_the_mean_potential_at_the_oxygen_cores_eV": 122.18, "elements'_shares": {"O": 0.98}}, "conduction_edge": {"over_the_mean_potential_at_the_oxygen_cores_eV": 124.54, "elements'_shares": {"Ti": 0.93}}}, "changes": {"from": "perovskite SrTiO₃, as a (111) film at 0% biaxial strain", "1000 over the static permittivity normal to the film": {"r²SCAN+rVV10": -0.4, "PBEsol": -4.5, "LDA": 3.4, "methods_agree_on_the_sign": "no"}, "1000 over the mean static permittivity": {"r²SCAN+rVV10": 2.5, "PBEsol": -0.6, "LDA": 4.8, "methods_agree_on_the_sign": "no", "note": "In r²SCAN+rVV10 this change is only an estimate, since a direction in the cell that it's compared with is too flat to resolve. With a force constant of 0.02 eV/Å² there, 1000 over that cell's permittivity is 1.5, but it could be from 0 to 2.5."}, "the permittivity between fields of ±1 MV/cm normal to the film": {"r²SCAN+rVV10": -86.0, "PBEsol": -100.0, "LDA": -97.0, "methods_agree_on_the_sign": "yes"}, "the gap, in eV": {"r²SCAN+rVV10": -0.03, "PBEsol": -0.13, "LDA": 0.02, "HSE06": -0.04, "dielectric-dependent hybrid": -0.06, "methods_agree_on_the_sign": "too close to tell"}}, "r²SCAN+rVV10_structure": {"cell_A": [[3.914, 3.914, 0.083], [3.806, -3.806, 0.0], [-0.108, -0.108, -7.695]], "fractional_positions": {"Sr": "0.0005 0.0000 0.5014; 0.9995 0.0000 0.9986; 0.4995 0.5000 0.4986; 0.5005 0.5000 0.0014", "Ti": "0.0000 0.5000 0.7500; 0.0000 0.5000 0.2500; 0.5000 0.0000 0.7500; 0.5000 0.0000 0.2500", "O": "0.0345 0.5000 0.5003; 0.9655 0.5000 0.9997; 0.2498 0.2495 0.7673; 0.4655 0.0000 0.4997; 0.2502 0.2505 0.2327; 0.5345 0.0000 0.0003; 0.2498 0.7505 0.7673; 0.2502 0.7495 0.2327; 0.7502 0.2495 0.7327; 0.7502 0.7505 0.7327; 0.7498 0.2505 0.2673; 0.7498 0.7495 0.2673"}}, "notes_on_the_results": {"doubts": ["In PBEsol a vibration that carries a dipole is so soft that the static permittivity normal to the film is uncertain by more than 20%.", "The functionals differ more than twofold on the static permittivity normal to the film."]}, "run_times": ["a search with the learned potential PET-MAD, 3 runs (20 atoms): 109 to 157 s each on 16 vCPUs (AMD EPYC).", "PBEsol relaxation in VASP, 6 runs (20 atoms): 125 to 2,521 s each on 16 vCPUs (AMD EPYC, Intel Xeon).", "PBEsol forces on displaced atoms in VASP, 4 runs (20 atoms): 639 to 1,289 s each on 16 vCPUs (AMD EPYC).", "r²SCAN+rVV10 relaxation in VASP, 7 runs (20 atoms): 293 to 6,905 s each on 16 vCPUs (AMD EPYC, Intel Xeon).", "PBEsol permittivity and Born charges by perturbation theory in VASP, 3 runs (20 atoms): 532 to 1,308 s each on 16 vCPUs (AMD EPYC, Intel Xeon).", "r²SCAN+rVV10 forces on displaced atoms in VASP, 6 runs (20 atoms): 474 to 849 s each on 16 vCPUs (AMD EPYC).", "r²SCAN+rVV10 relaxation under constant forces in VASP, 2 runs (20 atoms): 719 to 1,214 s each on 16 vCPUs (AMD EPYC).", "r²SCAN+rVV10 levels on a fine mesh in VASP (20 atoms): 371 s on 16 vCPUs (AMD EPYC).", "PBEsol relaxation under constant forces in VASP (20 atoms): 395 s on 16 vCPUs (AMD EPYC).", "PBEsol levels on a fine mesh in VASP, 3 runs (20 atoms): 98 to 209 s each on 16 vCPUs (AMD EPYC, Intel Xeon).", "LDA relaxation in VASP, 3 runs (20 atoms): 229 to 3,350 s each on 16 vCPUs (AMD EPYC).", "LDA forces on displaced atoms in VASP, 4 runs (20 atoms): 120 to 1,097 s each on 16 vCPUs (AMD EPYC).", "LDA permittivity and Born charges by perturbation theory in VASP (20 atoms): 624 s on 16 vCPUs (AMD EPYC).", "LDA relaxation under constant forces in VASP (20 atoms): 222 s on 16 vCPUs (AMD EPYC).", "LDA levels on a fine mesh in VASP (20 atoms): 162 s on 16 vCPUs (AMD EPYC).", "HSE06 single point in VASP, 2 runs (20 atoms): 371 to 485 s each on 32 vCPUs (AMD EPYC, Intel Xeon).", "dielectric-dependent hybrid single point in VASP (20 atoms): 350 s on 32 vCPUs (AMD EPYC)."]}